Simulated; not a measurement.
{"formula": "BaGa2Si2O8", "space_group": "C2/c", "property": "surface energy and band edges", "of": {"face": "(0 0 1)", "termination": "O, with Ba at 0.43 Å beneath it as cut"}, "method": {"name": "r²SCAN on a slab", "program": "dft"}, "notes": ["The cut isn't flat, but goes round some atoms.", "The cut breaks 9.0 Ba–O (2.63 to 3.22 Å) and 4.5 Ga–O (1.81 to 1.82 Å) bonds per nm², for the two new faces together.", "The slab is bare and stoichiometric. A learned potential (PET-OMat) chose its cut and starting positions, from which r²SCAN relaxed it, with its middle held.", "The remaining notes are on the crystal's structure and ground state.", "A real form can lie above another if it is made at high pressure or temperature. DFT can also misrank two forms, as r²SCAN puts rutile above anatase, and hcp Co above bcc.", "The gap in r²SCAN is typically 20 to 30% too narrow, by our tests."], "caution": "Some of these results are doubtful; see the notes after them.", "values": {"surface_energy_J_per_m2": null, "ionisation_energy_eV": null, "electron_affinity_eV": null}, "structure": {"cell": {"a": 13.497, "b": 13.243, "c": 8.75, "beta": 100.86}, "sites": [["Ba", "8f", 0.1861, 0.2499, 0.2157], ["Ga", "8f", 0.0762, 0.1239, 0.534], ["Ga", "8f", 0.1301, 0.434, 0.886], ["Si", "8f", 0.0766, 0.3621, 0.5204], ["Si", "8f", 0.1444, 0.0706, 0.9046], ["O", "8f", 0.0447, 0.3676, 0.9917], ["O", "8f", 0.0604, 0.1172, 0.9967], ["O", "8f", 0.1072, 0.2496, 0.4689], ["O", "8f", 0.1159, 0.4308, 0.3894], ["O", "8f", 0.1353, 0.051, 0.3984], ["O", "8f", 0.1376, 0.3838, 0.6951], ["O", "8f", 0.1425, 0.1187, 0.7341], ["O", "8f", 0.2499, 0.1159, 0.0043]], "relaxed_in": "r²SCAN", "starting_structure": "a measured one from the Crystallography Open Database", "slab": {"atoms": 104, "thickness_A": 17.2, "surface_cell": {"a": 9.45, "b": 9.45, "gamma": 91.1}}}, "ground_state": {"method": "r²SCAN", "program": "dft", "energy_above_hull_meV_per_atom": 10, "magnetic_order": "none"}, "notes_on_the_results": {"notes": ["More than 3.5 Å below the face, neighbouring atoms move 0.6 Å against each other as the slab relaxes, so it may no longer be a piece of this crystal. So its figures are unreliable, and none is given as a value.", "The remaining notes are on the crystal's structure and ground state.", "The crystal lies 10 meV per atom above another structure of this formula, one built by analogy with a form of BaAl₂Si₂O₈, in space group P2_1/c."], "on_the_method": {"known_error": "None applies, since it gives no value."}}, "run_times": {"this_property": ["The learned potential PET-OMat, first guess at the structure, which DFT may not use (52 atoms): 12 s on 4 vCPUs (Intel Xeon).", "The learned potential PET-OMat, screening and relaxations of candidate slabs, 5 runs: from 4.8 min (at most 128 atoms, 1 face) to 18 min (at most 200 atoms, 4 faces) on 16 vCPUs (AMD EPYC), summing to 47 min.", "r²SCAN relaxation in a fixed cell, 7 runs (4 k-points, cell with vacuum): from 73 s (104 atoms, 10 steps) to 4.8 min (156 atoms, 22 steps) on 16 vCPUs (AMD EPYC), summing to 16 min.", "r²SCAN single point, 14 runs: from 13 s (52 atoms, 3×3×3 k-mesh) to 3.2 min (156 atoms, 9 k-points, cell with vacuum) on 16 vCPUs (AMD EPYC), summing to 16 min.", "r²SCAN single point with band energies, 4 runs: from 10 s (52 atoms, 12 k-points, bands at 1 k-point) to 5.9 min (156 atoms, 9 k-points, bands at 17 k-points, cell with vacuum) on 16 vCPUs (AMD EPYC), summing to 13 min.", "r²SCAN single point with band energies (52 atoms, 8 k-points, bands at 1 k-point): 26 s on 4 vCPUs (AMD EPYC).", "HSE06 single point (52 atoms, 8 k-points): 27 s on 32 vCPUs (AMD EPYC).", "HSE06 single point, 3 runs (104 atoms, 4 k-points, cell with vacuum): 3.2 to 4.6 min each on 16 vCPUs (AMD EPYC), summing to 12 min.", "Together these used 28 vCPU-hours.", "These runs were for 4 cuts of its faces together."]}}